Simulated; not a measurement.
{"film": "amorphous Ga–Zn oxide (Ga:Zn = 5:1)", "defect": "one added H", "method": "Plane-wave PAW DFT in VASP 6.6.1, with the potentials In_d, Ga_d_GW, Zn, O and H, at 450 eV, in a periodic amorphous cell of about 72 metal atoms, made self-consistent at the one k-point (¼, ¼, ¼). Each run begins with a rough one in PBEsol, which in a charged cell gives a BRMIX warning, as it starts from neutral atoms. Every run is a single point at a structure that r²SCAN relaxed in our DFT code, in a cell that a learned potential had quenched. A defect's structure is a minimum from a search about one site. It needn't be the lowest there, nor its charge the stable one. The cell has one defect for about 100 O, and a uniform background cancels any charge. Its O are matched to the perfect film's by the least movement, which also names any vacant site, and a distance from the defect is from the nearest of that site and its H. r²SCAN and LAK are meta-GGAs, and HSE06 is a screened hybrid. A shift is a core electron's binding energy, as XPS sees it, less its element's mean in the perfect cell. An initial-state shift has no hole, and is that of the depth of r²SCAN's 1s level, for the metals too. A shift with the hole comes from the cost in total energy of taking an electron from one atom's O 1s, In 3d, Ga 2p or Zn 2p shell and out of the cell, while the valence electrons relax, without spin, and the atoms and the other core electrons are held. That cost less the 1s level's depth is set against its mean over eight O, or two atoms of that metal, drawn at random from the perfect cell, and the difference is added to the initial-state shift. A defect's cell is aligned with the perfect one on the levels of the half of the atoms that lie furthest from the defect. The atoms described are any hydroxyl's O, the nearest metal to any H on metal and, where electrons are trapped, the nearby metal or pair of metals whose spheres gain most s electrons in r²SCAN. Beside an H, those must also match the metals that hold the electrons in our DFT code. If that leaves no O or no metal, the most changed one is added, which is that within 4 Å whose 1s level the defect moves most, up or down. In, Ga and Zn count as bonded to O within 2.65, 2.35 and 2.5 Å, and to H within 2.45, 2.2 and 2.25, and H to O within 1.3.", "film's_making": "The film is modelled by 8 cubic, periodic and stoichiometric cells of 174 atoms, with no surface and no hydrogen of their own. A learned potential cooled each from a melt, at 10 K/ps from 1,900 to 700 K, at no pressure. r²SCAN relaxed the cells to zero pressure, though a cube keeps a shear stress of about 1 GPa, and aged them: it put a vacancy (neutral, and +2) or a proton at each O, or a hydride beside each metal atom, relaxed, undid that and relaxed again, and kept any form that was over 0.04 eV lower with no O–O or metal–metal bond. A wider search can still find lower ones. A sputtered or ALD film isn't made so, and its structure may differ.", "known_errors": "An initial-state shift can have the wrong sign beside a defect: in our first 450 or so defects, r²SCAN's hole added 0.4 to 1.0 eV at a hydroxyl, and took 0.3 to 1.0 eV from a metal with trapped electrons, 0.2 ± 0.1 from a hydride's metal and 0.1 ± 0.2 from an O beside a vacancy. Beside a charged defect that was alone, with no free carriers, the shifts would be roughly 0.2 eV higher for each positive charge and lower for each negative one, which can be 100% of them, and that isn't added. The few drawn atoms leave the zero of the shifts with a hole unsure by about 0.04 eV, or 8% of a shift of 0.5 eV. In five defects' cells, a cutoff of 600 eV or four k-points moved r²SCAN's shifts by at most 0.01 eV, or 2% of their mean size. Between gases, such shifts were within about 5% of those of PySCF with all electrons, though each metal had only two or three gases. No larger cell was tried, and no second code has repeated a film.", "lab_check": "Against hydroxyls' measured O 1s shifts in eight crystalline hydroxides and oxyhydroxides, r²SCAN's were 14% (0.16 eV) off on average, mostly too small, which passes our bar of 25%. LAK's and HSE06's were 12% off. In amorphous InGaZnO₄, ZnGa₂O₄ and ZnAl₂O₄, seven separations of O 1s from a metal's line, less the same in that metal's own oxide, were 92% (0.23 eV) off in r²SCAN, which misses that bar, though the sources themselves scatter by 0.1 to 0.3 eV. The shifts of metal–metal bonds in GaSe and InSe had the right sign and were 33% too small, but are too few for a test. No shift at a vacancy or a hydride was checked.", "series": "XPS shifts: added H atoms in amorphous Ga–Zn oxide (Ga:Zn = 5:1)", "cell": {"name": "cell 8, site 161", "atoms_with_no_defect": "Ga60 Zn12 O102", "side_Å": 12.8, "film's_density_g/cm³": 5.2}, "charge": "−1", "hydrogen_is": "H on metal", "atoms_within_4_Å_of_the_defect_or_described_below,_by_their_numbers_in_this_cell,_xyz_in_Å": "H 174: 0.00 0.00 0.00; Ga 58: 0.22 1.56 0.18; Zn 71: 0.47 -1.24 -1.29; O 148: -1.41 -0.59 -1.92; O 161: 2.40 -0.93 -0.43; O 104: -0.67 1.85 1.76; O 99: 2.05 1.85 0.25; O 101: -0.56 2.43 -1.28; Ga 9: -1.73 1.23 -2.08; O 129: 0.52 -2.32 1.80; O 86: -1.96 -1.02 2.01; Ga 3: 3.12 0.39 0.62; Ga 49: -2.05 0.81 2.37; O 108: 0.54 -3.17 -0.80; O 152: 1.01 -0.65 -3.17; O 137: 2.78 -0.24 2.36; Zn 65: -3.63 -0.32 -0.35; Ga 12: 2.22 -2.08 2.36; Ga 5: -0.84 -2.20 3.10; O 135: -3.52 1.14 1.31; O 124: -3.45 1.37 -1.34", "about_this_form": ["This form came from a search for H on metal, which usually isn't the lowest at this charge: in r²SCAN a hydroxyl beside a metal–metal bond is often lower."], "atoms": [{"line": "O 1s of atom 148", "is": "the most changed O within 4 Å", "neighbours_(and_how_many_O_each_metal_has)": "Ga at 1.85 Å (4 O), Ga at 1.94 Å (5 O), Zn at 2.08 Å (4 O)", "from_the_defect_Å": 2.45, "in_the_perfect_film": "Ga at 1.88 Å (4 O), Ga at 1.98 Å (4 O), Zn at 2.00 Å (4 O)", "moved_from_there_Å": 0.24, "initial-state_shift_in_r²SCAN_eV": -0.43, "of_which_the_change_from_the_perfect_film_eV": -0.49, "shift_with_the_hole_eV": {"r²SCAN": -0.63, "LAK": -0.67, "HSE06": -0.64}}, {"line": "Ga 2p of atom 58", "is": "the nearest metal to an H on metal", "neighbours": "O at 1.84, 1.85 and 1.86 Å; H at 1.58 Å; nearest metal Ga at 3.00 Å", "from_the_defect_Å": 1.58, "in_the_perfect_film": "O at 1.86, 1.90, 1.91, 1.93 and 2.13 Å; nearest metal Ga at 2.76 Å", "moved_from_there_Å": 1.21, "initial-state_shift_in_r²SCAN_eV": 0.42, "of_which_the_change_from_the_perfect_film_eV": 0.09, "shift_with_the_hole_eV": {"r²SCAN": 0.27, "LAK": 0.29, "HSE06": 0.3}}], "other_atoms_within_4_Å": {"columns": "the atom (and its neighbours), its distance from the defect in Å, its initial-state shift in r²SCAN, and the change in that from the perfect film, in eV", "rows": ["Zn 71 (4 O and 1 H, was 4 O) 1.85 0.19 -0.07", "O 161 (Ga2Zn) 2.61 -0.28 -0.33", "O 104 (Ga3) 2.64 0.41 0.19", "O 99 (Ga3) 2.77 0.56 0.12", "O 101 (Ga3) 2.80 0.38 0.00", "Ga 9 (4 O) 2.97 -0.21 -0.11", "O 129 (Ga3) 2.99 -0.38 -0.06", "O 86 (Ga3) 2.99 0.27 0.06", "Ga 3 (4 O) 3.21 0.08 -0.06", "Ga 49 (4 O) 3.24 0.08 0.06", "O 108 (Ga2Zn) 3.31 -0.29 -0.15", "O 152 (Ga2Zn) 3.39 0.05 -0.06", "O 137 (Ga3) 3.65 0.84 -0.05", "Zn 65 (4 O) 3.67 0.42 -0.01", "Ga 12 (4 O) 3.85 0.03 -0.04", "Ga 5 (5 O) 3.89 -0.39 0.02", "O 135 (Ga3Zn) 3.92 0.39 -0.04", "O 124 (Ga2Zn) 3.94 0.16 0.03"]}, "initial-state_shifts_in_r²SCAN_of_the_cell's_102_O": {"mean_change_from_the_perfect_film_of_the_12_within_4_Å_eV": -0.06, "greatest_eV": {"here": 0.84, "at_the_same_sites_in_the_perfect_film": 0.89}, "number_over_+0.8_eV": {"here": 1, "at_the_same_sites_in_the_perfect_film": 2}}, "rough_addition_to_the_shifts_beside_the_defect_if_it_were_alone,_with_no_background_or_free_carriers,_as_a_point_charge_in_the_film's_calculated_static_permittivity_eV": -0.24, "mean_seconds_for_one_hole_on_16_vCPUs,_with_the_last_two_starting_from_r²SCAN's_orbitals": {"the start in PBEsol": 359, "r²SCAN": 469, "LAK": 470, "HSE06": 3538}, "run_times": ["r²SCAN ground state, with core levels and field gradients, in VASP, 2 runs (174 to 175 atoms): 655 to 838 s each on 16 vCPUs (Intel Xeon).", "single points with a core hole in r²SCAN, then LAK, then HSE06, in VASP, 2 runs (175 atoms): 4,680 to 4,998 s each on 16 vCPUs (AMD EPYC).", "LAK ground state, with core levels and field gradients, in VASP (175 atoms): 916 s on 16 vCPUs (AMD EPYC).", "HSE06 ground state, with core levels and field gradients, in VASP (175 atoms): 3,116 s on 16 vCPUs (Intel Xeon)."]}